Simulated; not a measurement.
{"formula": "Ni6OF11", "space_group": "Amm2", "property": "refractive index and optical absorption", "method": {"name": "r²SCAN+U by independent particles, moved to HSE06's gap, without excitons, local fields, phonons or spin–orbit coupling", "program": "dft", "known_error": "We have no test on magnets, and in our tests on 54 other crystals with direct gaps over 1.2 eV, it missed the refractive index measured below the gap by 3% on average."}, "notes": ["The onsets share the error of HSE06's gap. In our tests on 44 magnetic insulators of 3d metals, HSE06 missed the measured gap, mostly an edge of absorption, by 0.7 eV on average, and was usually too wide.", "The remaining notes are on the crystal's structure and ground state.", "In our tests on five chlorides and bromides, the gap in r²SCAN with a U was up to 1.5 eV too narrow. We have tested no fluoride, whose gap may be several eV too narrow.", "r²SCAN+U can choose the wrong magnetic order, or give one to a crystal that really has none."], "caution": "Some of these results are doubtful; see the notes after them.", "structure": {"cell": {"a": 3.062, "b": 6.621, "c": 19.662}, "sites": [["Ni", "2a", 0, 0, 0], ["Ni", "2a", 0, 0, 0.3286], ["Ni", "2a", 0, 0, 0.6643], ["Ni", "2b", 0.5, 0, 0.1702], ["Ni", "2b", 0.5, 0, 0.4969], ["Ni", "2b", 0.5, 0, 0.8325], ["O", "2a", 0, 0, 0.2316], ["F", "2a", 0, 0, 0.1012], ["F", "2a", 0, 0, 0.4306], ["F", "2a", 0, 0, 0.5632], ["F", "2a", 0, 0, 0.7661], ["F", "2a", 0, 0, 0.8983], ["F", "4e", 0.5, 0.1963, 0.665], ["F", "4e", 0.5, 0.1976, 0.9987], ["F", "4e", 0.5, 0.1982, 0.3325]], "relaxed_in": "r²SCAN+U (U = 2.4 eV on Ni)", "starting_structure": "a calculated one from the Materials Project"}, "values": {"refractive_index_at_long_wavelengths": 1.61, "electronic_permittivity": 2.6, "refractive_index_at_589_nm": 1.65, "refractive_index_at_589_nm_by_polarisation": {"along a": 1.67, "along b": 1.57, "along c": 1.7}, "birefringence_at_long_wavelengths": 0.089, "birefringence_at_589_nm": 0.122, "abbe_number": null, "onset_of_direct_absorption_at_1_per_μm_eV": 3.29, "onset_above_band_gap_eV": 0.8, "onset_of_direct_absorption_at_10_per_μm_eV": 3.75, "direct_absorption_at_589_nm_per_μm": 0, "efficiency_of_an_ideal_solar_cell_0.5_μm_thick_by_direct_absorption_percent": 1.8}, "ground_state": {"method": "r²SCAN+U", "program": "dft", "energy_above_hull_meV_per_atom": 34, "magnetic_order": "antiferromagnetic"}, "notes_on_the_results": {"notes": ["Every transition is moved up by 1.48 eV, which makes the least direct gap 2.49 eV, as in HSE06. That is also its band gap. The calculated cell, of 36 atoms, is nearly 6 copies of a smaller one, whose bands it folds together, so the least direct gap here may be an indirect gap of that smaller cell.", "The transition across r²SCAN+U's least direct gap is forbidden or nearly so: its Kane energy 2|p|²/m is under 0.01 eV. No transition at that point up to 3.0 eV higher has a mean Kane energy of 1 eV.", "Direct absorption that is under 1 per μm, but can still matter in a thick piece, begins at the least direct gap of 2.49 eV.", "Some polarisation reaches 1 per μm at 3.28 eV, and at 3.41 eV all of them do, a spread of 0.12 eV. By axis, it is first reached at 3.38 eV along a, 3.41 eV along b and 3.28 eV along c.", "Up to 9 eV, the mean ε₂, smoothed by 0.1 eV, has peaks of 0.85 at 3.8 eV, 1.1 at 7.0 eV and 1.1 at 7.4 eV.", "The mean index rises by 0.0310 from 656 to 486 nm, for an Abbe number of 20.9, which doesn't count, since the crystal absorbs at or near those wavelengths.", "Sunlight (AM1.5G) offers 6.3 mA/cm² above the band gap of 2.49 eV, of which a film 500 nm thick on a mirror, with no reflection at its front, absorbs 0.9. With only the radiative loss of a perfect absorber with that gap, a film's efficiency would be 1.8%. That is as uncertain as the absorption near the edge.", "The shift exceeds the gap that it corrects, so the strength of the absorption near the edge is uncertain. Where that absorption is strong, the index is uncertain too, even at long wavelengths. In a magnet one shift for all transitions is crude, and those within an ion's own shell, which colour many such crystals, are missing."]}, "run_times": {"this_property": ["HSE06 single point with band energies (36 atoms, 24 k-points, bands at 5 k-points, spin-polarised): 2.4 min on 32 vCPUs (Intel Xeon).", "r²SCAN+U single point with independent-particle optics (36 atoms, 96 k-points, 24-point k-mesh for the optics, 344 bands, k·p interpolation between the k-points, spin-polarised): 4.5 min on 16 vCPUs (Intel Xeon).", "r²SCAN+U single point with independent-particle optics (36 atoms, 96 k-points, 1 k-point for the optics, 105 empty bands, spin-polarised): 4.3 min on 16 vCPUs (Intel Xeon).", "Together these used 3.6 vCPU-hours."]}}